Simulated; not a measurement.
{"material": "amorphous La₅₃Ti₃₃Si₁₄ oxide", "nominal_atomic_percent": {"La": 19.38, "O": 63.44, "Si": 5.12, "Ti": 12.07}, "how_its_cells_were_made": "The learned potential PET-MAD-S 1.6 cooled 6 melts of about 99 atoms (starting temperature 3500 to 4000 K) at 77 to 89 K/ps, with its pressure corrected to DFT's, to 45% of their starting temperature, and then to 300 K in a few ps. VASP, in r²SCAN+rVV10 without spin, then relaxed each glass's atoms and volume at 0 K. Springs kept the hot anions from pairing. So fast a quench leaves more disorder than a real glass has, and the composition may really crystallise or unmix.", "cell": "Number 5 of 6. One cell's values scatter about the glass's.", "atoms_in_the_cell": {"La": 18, "O": 61, "Si": 5, "Ti": 12}, "structure": {"method": "A learned potential's quench, last relaxed in r²SCAN+rVV10 by our DFT code.", "cubic_cell_side_angstrom": 11.066, "positions_angstrom": {"La": [[0.45, 8.89, 1.53], [10.86, 2.83, 5.03], [4.09, 3.68, 3.14], [2.48, 6.74, 10.72], [2.22, 0.05, 3.93], [3.78, 7.83, 3.5], [5.85, 0.79, 9.75], [9.57, 6.44, 10.14], [6.11, 6.53, 0.76], [0.63, 3.37, 1.25], [5.37, 5.47, 8.19], [9.35, 5.96, 6.55], [8.59, 8.79, 3.99], [9.68, 0.59, 10.01], [7.71, 2.99, 1.89], [3.86, 8.95, 7.76], [3.55, 2.02, 7.14], [0.85, 6.08, 3.87]], "O": [[8.93, 1.55, 3.63], [7.29, 8.5, 2.09], [0.19, 7.98, 10.47], [5.47, 7.78, 9.26], [5.59, 3.72, 0.97], [6.03, 1.66, 2.78], [3.98, 4.28, 6.5], [10.3, 10.03, 3.08], [4.4, 8.16, 1.09], [0.02, 10.4, 5.62], [5.1, 5.92, 3.01], [0.54, 1.46, 3.01], [7.59, 10.32, 9.09], [0.67, 10.9, 0.04], [1.58, 8.74, 4.26], [9.56, 4.81, 0.82], [10.06, 4.52, 3.26], [1.79, 3.96, 3.37], [7.82, 2.23, 10.26], [0.33, 2.43, 10.09], [3.08, 6.41, 8.01], [9.63, 4.36, 8.68], [6.19, 10.27, 0.5], [7.66, 5.51, 2.32], [0.82, 5.06, 10.27], [10.86, 7.02, 8.15], [2.31, 9.07, 9.61], [1.84, 3.7, 7.88], [6.04, 7.78, 4.62], [10.4, 1.65, 7.48], [1.85, 0.58, 8.52], [4.34, 5.36, 10.52], [0.53, 4.97, 5.99], [1.58, 1.34, 5.95], [8.87, 10.37, 0.87], [6.78, 3.44, 7.85], [9.98, 7.04, 2.26], [6.63, 5.39, 6.09], [2.8, 6.29, 5.16], [10.65, 10.05, 8.41], [4.68, 10.4, 3.02], [6.76, 10.3, 4.8], [3.03, 3.45, 0.83], [10.52, 7.79, 5.38], [6.26, 8.84, 7.01], [7.24, 5.13, 9.99], [1.52, 8.8, 6.95], [4.55, 2.93, 9.59], [4.52, 0.08, 8.1], [1.94, 6.89, 1.88], [8.79, 3.61, 5.86], [6.19, 1.8, 5.7], [3.91, 1.55, 4.49], [6.55, 3.96, 4.07], [8.37, 6.52, 4.48], [7.76, 8.18, 10.71], [3.77, 0.19, 10.99], [9.73, 1.87, 1.09], [8.14, 7.19, 8.23], [2.52, 9.89, 1.84], [4.26, 9.49, 5.45]], "Si": [[9.3, 5.57, 2.26], [0.62, 8.89, 5.58], [4.34, 3.75, 10.97], [5.85, 9.14, 5.49], [7.56, 9.4, 0.77]], "Ti": [[0.53, 8.55, 8.67], [7.03, 3.44, 5.85], [4.34, 10.0, 1.29], [0.48, 0.39, 7.19], [7.94, 3.69, 9.2], [7.1, 8.56, 8.78], [9.98, 0.72, 2.51], [0.42, 3.79, 9.0], [2.16, 10.88, 10.15], [5.61, 0.77, 4.21], [6.67, 5.87, 4.23], [2.44, 5.29, 6.69]]}}, "density": {"method": "The volume that VASP's r²SCAN+rVV10 gave after the learned potential's quench.", "known_error": "It was 4% from the measured density (root mean square) in 45 oxide glasses and dense films.", "g_per_cm3": 5.14}, "thermal_conductivity": {"method": "Calculated by the harmonic theory of Allen and Feldman, in r²SCAN+rVV10 without spin, by our plane-wave PAW DFT code. That relaxed the cell's atoms again at its volume, to 0.003 eV/Å, and found its force constants by perturbation theory, at 500 eV and Γ. They were interpolated to 4×4×4 wavevectors, with the long-ranged forces of the Born charges. A mode's diffusivity sums its couplings to the others by the heat flux, and we gave that sum's delta function a Gaussian's standard deviation of 1.1 meV, which is four spacings of the lower half of the modes. The modes have Bose–Einstein statistics, and the structure is frozen at every temperature. Anharmonicity, the long free paths of sound waves, any electrons' heat and a film's interfaces are left out.", "known_error": "It usually reads low, and it failed its check on films. For about 55 bulk oxide glasses at room temperature, it gave a median 0.8 of the measured value, and 0.65 to 1.1 for eight in ten. About a quarter of those were measured as diffusivities, which we multiplied by our own heat capacities. For 19 oxide and nitride films the median was 0.8 too, but that range was 0.5 to 1.6, and it predicted the changes between one laboratory's films no better than assuming none. In–Zn and In–Ga–Zn oxides read 0.45 to 0.75, and no oxide of Hf or Zr could be checked. Other temperatures are nearly unchecked, and the cold values can be much lower still, as Si₃N₄'s was at 100 K.", "at_300_k_w_per_m_k": 0.756, "along_x_y_and_z_at_300_k_w_per_m_k": [0.766, 0.739, 0.762], "by_temperature_w_per_m_k": {"100 K": 0.411, "150 K": 0.548, "200 K": 0.643, "250 K": 0.709, "300 K": 0.756, "400 K": 0.814, "500 K": 0.847, "600 K": 0.867}}, "dielectric_response": {"method": "Perturbation theory in r²SCAN+rVV10 by our DFT code, on a shifted 2×2×2 mesh, with the ions' part from the harmonic modes at Γ. One soft mode can dominate that part in a cell.", "known_error": "These weren't themselves checked against measurements. In 356 oxide cells both constants were a median 2% above those of a method in VASP, whose static constant erred by about 25% against measured oxides. That one was 1.6 to 1.8 times too high for five of nine films with much La or Zr, and only 0.4 to 0.6 of the four highest measured constants, those of Nb₂O₅, SrTa₂O₆, LaLuO₃ and a bismuth borate.", "electronic_dielectric_constant": 4.12, "static_dielectric_constant": 18.2, "mean_born_charges_e": {"La": 4.22, "O": -2.36, "Si": 3.32, "Ti": 4.29}}, "run_times": ["r²SCAN+rVV10 relaxation, perturbation theory with a field and Allen–Feldman sums in our DFT code (96 atoms): 589 s on 16 vCPUs (AMD EPYC)."]}